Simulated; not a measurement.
{"formula": "Li2Mn(SO4)2", "space_group": "P2_1/c", "property": "dielectric response", "method": {"name": "r²SCAN+U (U = 1.7 eV on Mn) finite displacements for the vibrations and the Born charges, by forces and Berry phases, and HSE06 perturbation theory for the electronic permittivity, at 0 K, in its magnetic order", "program": "dft", "known_error": "In our tests of this method on magnetic insulators in which HSE06 gave a value, most of them with a U, the electronic permittivity was typically 5% from the measured one (12 crystals, whose mean errors reached 10%), and the static one typically 7% (15, many measured at room temperature, whose mean errors reached 21%)."}, "notes": ["Perturbation theory here doesn't take r²SCAN with spin, so the electronic permittivity is HSE06's, on the same structure.", "The indices and the reflectance, at normal incidence, hold well below the gap and above the vibrations, and the polarisability is by Clausius and Mossotti's relation. A single permittivity is a mean over directions, and the single index and the reflectance follow from the mean electronic permittivity. The principal indices are listed lowest first, and the birefringence is their spread.", "Tensors have x along a and y in the plane of a and b, and a Born tensor is that of the atom at its site's listed position, with a row for each direction of the field. An element's sites are numbered in the structure's order.", "The listed frequencies are harmonic, at Γ and transverse, with each degenerate set given once. Stability away from Γ wasn't calculated.", "The remaining notes are on the crystal's structure and ground state.", "In our tests on oxides of divalent Mn or Ni, the gap in r²SCAN with a U was mostly too narrow, by up to 1.8 eV.", "r²SCAN+U can choose the wrong magnetic order, or give one to a crystal that really has none."], "structure": {"cell": {"a": 4.991, "b": 8.321, "c": 8.852, "beta": 121.07}, "sites": [["Li", "4e", 0.0181, 0.1305, 0.6047], ["Mn", "2a", 0, 0, 0], ["S", "4e", 0.3315, 0.6976, 0.2984], ["O", "4e", 0.1768, 0.5857, 0.1494], ["O", "4e", 0.1914, 0.6392, 0.7456], ["O", "4e", 0.2886, 0.6467, 0.4449], ["O", "4e", 0.3295, 0.2037, 0.1372]], "relaxed_in": "r²SCAN+U (U = 1.7 eV on Mn)", "starting_structure": "a calculated one from the Materials Project"}, "values": {"static_permittivity": 6.29, "electronic_permittivity": 2.4, "ionic_permittivity": 3.89, "refractive_index": 1.55, "principal_refractive_indices": [1.542, 1.55, 1.558], "birefringence": 0.016, "reflectance_below_the_gap": 0.046, "electronic_polarisability_Å3_per_formula_unit": 12.0, "static_permittivity_tensor": [[6.82, 0, 0.23], [0, 6.35, 0], [0.23, 0, 5.71]], "electronic_permittivity_tensor": [[2.42, 0, -0.01], [0, 2.4, 0], [-0.01, 0, 2.38]], "born_charges_e": [{"site": "Li", "mean": 1.11, "tensor": [[1.11, 0.02, -0.05], [-0.11, 1.15, -0.02], [-0.03, -0.02, 1.08]]}, {"site": "Mn", "mean": 2.52, "tensor": [[2.53, 0.06, 0.21], [-0.14, 2.64, -0.38], [-0.21, 0.27, 2.4]]}, {"site": "S", "mean": 3.64, "tensor": [[3.82, 0.12, -0.25], [-0.21, 3.48, -0.23], [0.21, -0.35, 3.61]]}, {"site": "O1", "mean": -1.41, "tensor": [[-0.93, -0.09, 0], [-0.08, -1.53, -0.5], [-0.07, -0.51, -1.78]]}, {"site": "O2", "mean": -1.52, "tensor": [[-1.13, -0.26, 0.01], [-0.43, -2.09, -0.62], [-0.11, -0.7, -1.35]]}, {"site": "O3", "mean": -1.54, "tensor": [[-1.79, -0.4, 0.74], [-0.37, -1.2, 0.39], [0.7, 0.44, -1.61]]}, {"site": "O4", "mean": -1.54, "tensor": [[-2.34, -0.06, -0.55], [-0.11, -1.13, -0.14], [-0.59, -0.19, -1.15]]}], "infrared_active_frequencies_cm-1": [64, 95, 115, 119, 125, 140, 159, 173, 176, 198, 199, 203, 222, 262, 271, 320, 337, 360, 376, 401, 408, 454, 461, 487, 505, 605, 609, 624, 630, 643, 658, 1005, 1010, 1083, 1095, 1097, 1106, 1164, 1165], "permittivity_that_each_adds": [0.14, 0.28, 0.15, 0.01, 0.0, 0.23, 0.13, 0.07, 0.25, 0.01, 0.32, 0.06, 0.1, 0.24, 0.25, 0.0, 0.47, 0.32, 0.0, 0.19, 0.03, 0.0, 0.01, 0.02, 0.01, 0.02, 0.01, 0.04, 0.05, 0.0, 0.0, 0.01, 0.0, 0.12, 0.13, 0.16, 0.0, 0.04, 0.01], "other_optical_frequencies_cm-1": [112, 119, 127, 141, 144, 149, 150, 173, 185, 209, 212, 252, 308, 314, 360, 364, 446, 446, 457, 460, 469, 485, 602, 608, 627, 633, 644, 649, 1009, 1010, 1075, 1086, 1101, 1178, 1184, 1230], "highest_polar_longitudinal_frequency_cm-1": 1234}, "measured": ["Measured: highest zone-centre phonon 1171 cm⁻¹ (powder, 295 K, infrared absorption in KBr disc)."], "ground_state": {"method": "r²SCAN+U", "program": "dft", "energy_above_hull_meV_per_atom": 0, "magnetic_order": "antiferromagnetic"}, "notes_on_the_results": {"notes": ["Of the 3.89 that the ions add to the mean permittivity, 0.47 comes from the vibration at 337 cm⁻¹ (kinetic energy 79% Li and 17% O), 0.32 from that at 199 cm⁻¹ (65% Mn and 28% O) and 0.32 from that at 360 cm⁻¹ (83% Li and 15% O). The lowest vibration that adds 0.1 or more is at 64 cm⁻¹ (61% O, 23% Mn and 14% S), and adds 0.14. The polar vibrations' mean frequency, weighted by what each adds and taken over inverse squares, is 172 cm⁻¹.", "The lowest optical vibration's kinetic energy is 61% O, 23% Mn and 14% S, and the highest one's 57% O and 43% S.", "The structure's symmetry forbids piezoelectricity.", "For comparison, the crystal was relaxed again and calculated wholly in PBEsol, with a U of 3.9 eV on Mn. Its volume there is 1.0% larger. Its gap on the k-mesh is then 5.00 eV. That gives a mean electronic permittivity of 2.57 and a static one of 6.81, with the lowest vibration at 63 cm⁻¹. That relaxation, and any run in PBEsol with phonons or Berry phases, count in this record's times, but not in its values."]}, "run_times": {"this_property": ["r²SCAN+U finite-difference Γ-point phonons with their ground state (26 atoms, 36 k-points, spin-polarised): 9.2 min on 16 vCPUs (AMD EPYC).", "r²SCAN+U single point with Berry-phase polarisation, 40 runs (26 atoms, 45 k-points, spin-polarised): 11 to 20 s each on 16 vCPUs (AMD EPYC), summing to 10 min.", "HSE06 single point (26 atoms, 8 k-points, spin-polarised): 18 s on 16 vCPUs (AMD EPYC).", "HSE06 DFPT permittivity and Born charges with their ground state (26 atoms, 8 k-points, further k-points of its own for the field's response, spin-polarised): 6.5 min on 16 vCPUs (AMD EPYC).", "PBEsol+U single point, 2 runs (26 atoms, spin-polarised): 9 s (36 k-points) and 18 s (144 k-points) on 16 vCPUs (AMD EPYC).", "PBEsol+U relaxation (26 atoms, 36 k-points, spin-polarised, 6 steps): 17 s on 16 vCPUs (AMD EPYC).", "PBEsol+U single point with band energies, 3 runs (26 atoms, 144 k-points, spin-polarised): from 20 s (bands at 17 k-points) to 44 s (bands at 130 k-points) on 16 vCPUs (AMD EPYC), summing to 98 s.", "PBEsol+U DFPT Γ-point phonons, permittivity and Born charges with their ground state (26 atoms, 36 k-points, further k-points of its own for the field's response, spin-polarised): 96 s on 16 vCPUs (AMD EPYC).", "Together these used 8.0 vCPU-hours."]}}